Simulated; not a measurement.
{"formula": "LaMg5Sn2", "space_group": "Immm", "property": "electric field gradients and quadrupole couplings", "method": {"name": "r²SCAN", "program": "dft", "known_error": "In our tests on 74 crystals, 83 quadrupole couplings of various elements lay typically 10% from the measured ones, and within 25% four times in five, though small ones can be far off."}, "notes": ["The gradients are for atoms at rest. Vzz is the tensor's principal value of largest size. A coupling is the size of eQVzz/h, for the isotope's tabulated quadrupole moment Q (Stone, IAEA, INDC(NDS)-0833, 2021). A site's number counts its element's sites in the structure's order.", "Spin–orbit coupling is left out, which can move the gradients at and beside Sn. In our tests it moved some heavy elements' by next to nothing, and Bi's in Bi₂Se₃ by over half."], "caution": "Some of these results are doubtful; see the notes after them.", "structure": {"cell": {"a": 4.448, "b": 8.645, "c": 10.713}, "sites": [["La", "2a", 0, 0, 0], ["Mg", "2d", 0.5, 0, 0.5], ["Mg", "8l", 0, 0.1819, 0.3546], ["Sn", "4j", 0.5, 0, 0.2313]], "relaxed_in": "r²SCAN", "starting_structure": "a calculated one from the Alexandria database"}, "values": {"sites": {"La": {"Vzz_1e21_V_per_m2": 9.71, "asymmetry": 0.01, "Vzz_axis": "along b", "isotope": "139La", "quadrupole_coupling_size_MHz": 48.4, "highest_NQR_line_MHz": 10.4}, "Mg1": {"Vzz_1e21_V_per_m2": -0.87, "asymmetry": 0.46, "isotope": "25Mg", "quadrupole_coupling_size_MHz": 4.18, "highest_NQR_line_MHz": 1.21}, "Mg2": {"Vzz_1e21_V_per_m2": 0.41, "asymmetry": 0.13, "isotope": "25Mg", "quadrupole_coupling_size_MHz": 1.99, "highest_NQR_line_MHz": 0.594}, "Sn": {"Vzz_1e21_V_per_m2": 6.38, "asymmetry": 0.46}}}, "ground_state": {"method": "r²SCAN", "program": "dft", "energy_above_hull_meV_per_atom": 77, "magnetic_order": "none"}, "notes_on_the_results": {"notes": ["At Mg1, Mg2 and Sn, a coarser mesh of k-points may change the gradient by up to a quarter, or by 0.04 × 10²¹ V/m² where it is small."]}, "run_times": {"this_property": ["r²SCAN single point with electric field gradients, 2 runs (8 atoms): 13 s (1,080 k-points) and 18 s (2,160 k-points) on 16 vCPUs (AMD EPYC)."]}}